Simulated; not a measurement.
{"formula": "YScCuZn", "space_group": "F-43m", "property": "relaxed structure and formation energy", "method": {"name": "r²SCAN", "program": "dft", "known_error": "On alloys and other crystals with few anions or none in our tests, it missed measured formation enthalpies by 0.05 eV per atom and volumes by 1.5% on average. Its competing phases and elements may have used any of our builds. Put on one zero, their energies agreed within 0.13 meV per atom in nine of ten, but about one magnetic run in fifty ended in another state."}, "notes": ["A learned potential took the relaxation's first steps, and DFT finished it. No distortion of lower symmetry was looked for, except any that an order of spins or orbitals brings, so the crystal may be unstable against one.", "The hull is built from a list of measured and predicted phases of these elements, in the same method. Most of those were relaxed by a learned potential and then loosely by DFT, which in a few left the potential's cell as it was.", "In our tests the cohesive energies of 22 transition metals missed by 0.4 eV per atom on average, and a compound carries its elements' errors in proportion.", "The states at the Fermi level are averaged over about 0.1 eV.", "Our list of phases has no other structure of this formula, so none was compared."], "structure": {"cell": {"a": 6.813}, "sites": [["Y", "4a", 0, 0, 0], ["Sc", "4b", 0.5, 0.5, 0.5], ["Cu", "4c", 0.25, 0.25, 0.25], ["Zn", "4d", 0.75, 0.75, 0.75]], "relaxed_in": "r²SCAN", "before_relaxation": {"source": "a calculated one from the Alexandria database", "space_group": "F-43m", "cell": {"a": 6.854}, "sites": [["Y", "4a", 0, 0, 0], ["Sc", "4b", 0.5, 0.5, 0.5], ["Cu", "4c", 0.25, 0.25, 0.25], ["Zn", "4d", 0.75, 0.75, 0.75]]}}, "values": {"formation_energy_eV_per_atom": -0.288, "energy_above_hull_meV_per_atom": 39, "cohesive_energy_eV_per_atom": 3.67, "band_gap_eV": 0.0, "states_at_fermi_level_per_eV_per_atom": 0.71, "unenhanced_sommerfeld_coefficient_mJ_per_K2_per_mol_of_atoms": 1.67, "density_g_per_cm3": 5.52, "volume_Å3_per_atom": 19.76, "magnetic_order": "none", "dimensions_of_bonding": 3, "is_polar": false, "nearest_neighbours_Å": {"Sc–Cu": 2.95, "Sc–Zn": 2.95, "Y–Cu": 2.95}, "neighbours": {"Y": "4 Cu at 2.95 Å, 4 Zn at 2.95 Å and 6 Sc at 3.41 Å", "Sc": "4 Cu at 2.95 Å, 4 Zn at 2.95 Å and 6 Y at 3.41 Å", "Cu": "4 Y at 2.95 Å, 4 Sc at 2.95 Å and 6 Zn at 3.41 Å", "Zn": "4 Sc at 2.95 Å, 4 Y at 2.95 Å and 6 Cu at 3.41 Å"}, "lowest_mixture_of_other_formulas": [{"formula": "ScCu", "space_group": "Pm-3m", "share_of_atoms": 0.5, "formation_energy_eV_per_atom": -0.27, "structure_is_from": "the Materials Project"}, {"formula": "YZn", "space_group": "Pm-3m", "share_of_atoms": 0.5, "formation_energy_eV_per_atom": -0.385, "structure_is_from": "the Materials Project"}], "energy_above_that_mixture_meV_per_atom": 39}, "notes_on_the_results": {"notes": ["The formation energy is relative to hcp Y (ferromagnetic in r²SCAN, unlike the real metal; the moments lower that metal by about 40 meV per Y atom), hcp Sc (ferromagnetic in r²SCAN, unlike the real metal; the moments lower that metal by about 40 meV per Sc atom), fcc Cu and hcp Zn.", "No lower state came from starting with parallel or opposed spins."]}, "run_times": {"relaxation_and_ground_state": ["The learned potential PET-MAD, first guess at the structure, which DFT may not use (4 atoms): 11 s on 4 vCPUs (AMD EPYC).", "r²SCAN single point, 8 runs: from 4 s (4 atoms, 8×8×8 k-mesh, light settings) to 16 s (8 atoms, 256 k-points, spin-polarised, light settings) on 4 vCPUs (AMD EPYC), summing to 66 s.", "r²SCAN relaxation, 2 runs (4 atoms, 4 steps): 9 s (8×8×8 k-mesh) and 21 s (14×14×14 k-mesh) on 4 vCPUs (AMD EPYC).", "r²SCAN single point with band energies (4 atoms, 8×8×8 k-mesh, bands at 108 k-points): 10 s on 4 vCPUs (AMD EPYC).", "Together these used 7.8 vCPU-minutes."]}}